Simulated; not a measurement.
{"formula": "Rb2AuTaS4", "space_group": "Fddd", "property": "orbital make-up of the electronic states", "method": {"name": "r²SCAN+rVV10, with Löwdin's projections of the states", "program": "our DFT code", "known_error": "In our tests on 61 crystals, our DFT code and VASP agreed within 0.05 eV on a centre and 1 point on a share nine times in ten, but another choice of orbitals often changes a share by 10 to 60% of itself, and typically moves a centre by 0.1 eV, or by 0.3 for an early metal's d and 0.7 for a metal's p."}, "notes": ["Our DFT code projects the states on free atoms' orbitals, made orthogonal by Löwdin's method, and our own script averages over energy, so counts and shares are approximate.", "A shell's centre is the mean energy of the middle 80% of its filled states, over all its element's atoms, and its marks are the means around their 10% and 90% points. Its count includes its share of the bonds, so a formally empty shell has one too.", "Energies are from the valence-band top, and states are counted down to −12 eV, or −17 for Rb 4p, Ta 5d and S 3p. A shell may have gaps between its marks, so its centre is a mean and needn't be a level. Weight in a distant band can pull a mark far out, and the centre too.", "The shares of the highest filled and the lowest empty state are means over any states that are degenerate with them. Those within 0.3 eV can differ, since a flatter band nearby can outweigh that state.", "The rest of the states lies in shells that aren't named, such as most elements' outer s, or in no orbital, as between the atoms. Most metals' empty p shells aren't projected on, so their neighbours' counts and shares take in part of that weight.", "These states are calculated without spin–orbit coupling, which would split Au 5d, Rb 4p and Ta 5d.", "The remaining notes are on the crystal's structure and ground state.", "The gap in r²SCAN+rVV10 is typically 20 to 30% too narrow, by our tests."], "structure": {"origin_choice": 2, "cell": {"a": 5.78, "b": 13.448, "c": 23.487}, "sites": [["Rb", "16g", 0.125, 0.125, 0.3017], ["Au", "8a", 0.125, 0.125, 0.125], ["Ta", "8b", 0.125, 0.125, 0.625], ["S", "32h", 0.0962, 0.2727, 0.8185]], "relaxed_in": "r²SCAN+rVV10", "starting_structure": "a calculated one from the Alexandria database"}, "values": {"filled_shells": {"Rb 4p": {"electrons_per_atom": 6.0, "centre_eV": -11.04, "lower_mark_eV": -11.2, "upper_mark_eV": -10.9}, "Au 5d": {"electrons_per_atom": 9.5, "centre_eV": -3.89, "lower_mark_eV": -5.1, "upper_mark_eV": -1.2}, "Ta 5d": {"electrons_per_atom": 3.8, "centre_eV": null, "lower_mark_eV": null, "upper_mark_eV": -1.8}, "S 3p": {"electrons_per_atom": 4.7, "centre_eV": -2.75, "lower_mark_eV": -4.9, "upper_mark_eV": -0.8}}, "shares_within_0.3_eV_of_the_valence_band_top_percent": {"S 3p": 76, "Au 5d": 18, "Ta 5d": 3, "the rest": 3}, "shares_within_0.3_eV_of_the_conduction_band_bottom_percent": {"Ta 5d": 54, "S 3p": 26, "Au 5d": 2, "the rest": 18}, "shares_of_the_highest_filled_state_percent": {"S 3p": 77, "Au 5d": 17, "Ta 5d": 4, "the rest": 2}, "shares_of_the_lowest_empty_state_percent": {"Ta 5d": 56, "S 3p": 18, "Au 5d": 1, "the rest": 25}}, "ground_state": {"method": "r²SCAN+rVV10", "program": "our DFT code", "energy_above_hull_meV_per_atom": 41, "magnetic_order": "none"}, "notes_on_the_results": {"notes": ["Part of Ta 5d lies far down, among the s bands, which pull its lower mark down to −9.6 eV, and can pull its centre too, which comes out at −3.49 eV, so neither is given as a value.", "The highest energy at which Rb 4p holds most of the states is −10.87 eV, and the next band begins 4.70 eV above that."]}, "run_times": {"this_property": ["Our DFT code, r²SCAN+rVV10 single point with density of states (16 atoms, 5×5×5 k-mesh, 11×11×11 k-mesh for the density of states): 47 s on 16 vCPUs (AMD EPYC)."]}}